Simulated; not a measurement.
{"formula": "Mn2IrSi", "space_group": "I-4m2", "property": "optical response and colour of a metal", "method": {"name": "r²SCAN", "program": "dft", "known_error": "In our tests on 21 metals, its reflectance near 633 nm missed the measured one by 4 percentage points in the median, but by 19 to 28 in copper, TiN and AuAl₂, and in an earlier test by 38 in VN."}, "notes": ["The spectrum is that of independent particles, without local fields or spin–orbit coupling. The free electrons' damping isn't calculated, but taken as 0.1 eV. The transitions between bands are smeared by 0.1 eV, and their lifetimes, which would smooth peaks and dips, are left out.", "A reflectance is a flat surface's at normal incidence, and the colour is that of its mirror reflection in daylight. They and ε are means over polarisations. The film is free-standing and has that mean ε, and the sunlight is AM1.5G. The sphere is far smaller than the wavelength, and a value for a range is a mean over photon energy.", "These are the figures of the magnetic order that is given, and can change much with that order. The plasma energy and colour can be far off if the moments are false. Its magnetic order, with its orbitals, has less symmetry than the structure, and so adds to any difference between polarisations. Domains, or warmth, would average that part out.", "The lowest plasmon is taken as the first energy at which ε₁ rises through zero with an ε₂ under 2, or under 5 if that zero is sharp. The strongest peak of energy loss can lie far higher. Over 8 eV ε₁ often grazes zero, so the plasmon can be many eV wide, and another zero could have counted. Its energy hasn't been tested against measurement.", "The remaining notes are on the crystal's structure and ground state.", "r²SCAN can give a metal moments that are too large, or that the real one lacks, and can choose the wrong order.", "r²SCAN's large moments on Mn made several metals' volumes over 5% too large in our tests."], "caution": "The crystal's structure or ground state is in some doubt; see the notes after the results.", "values": {"unscreened_plasma_energy_of_free_electrons_eV": 2.24, "polarisation_of_plasmon_and_onset": "across c", "lowest_plasmon_eV": 18.93, "interband_onset_eV": null, "reflectance_percent": {"450 nm": 52, "550 nm": 53, "633 nm": 51, "650 nm": 51}, "permittivity_at_633_nm": {"ε1": 11, "ε2": 23}, "interband_ε2": {"0.5 eV": 43, "0.75 eV": 40, "1 eV": 29, "1.25 eV": 30, "1.5 eV": 27, "2 eV": 23, "3 eV": 20, "5 eV": 11}, "colour_CIELAB": {"L*": 78, "a*": -2, "b*": 1, "C*": 2}, "sunlight_absorbed_by_an_opaque_piece_percent": 46, "daylight_through_a_10_nm_film_percent": 18, "width_of_hyperbolic_range_eV": null, "absorption_of_a_small_sphere_in_water_um2_per_um3": {"400 to 700 nm": 10, "700 to 1350 nm": 3.9}, "mean_interband_ε2_from_800_to_2500_nm": 33}, "structure": {"cell": {"a": 3.867, "c": 7.065}, "sites": [["Mn", "2a", 0, 0, 0], ["Mn", "2c", 0, 0.5, 0.25], ["Ir", "2b", 0, 0, 0.5], ["Si", "2d", 0, 0.5, 0.75]], "relaxed_in": "r²SCAN", "starting_structure": "a calculated one from the Alexandria database"}, "ground_state": {"method": "r²SCAN", "program": "dft", "energy_above_hull_meV_per_atom": 100, "magnetic_order": "antiferromagnetic", "kind_of_order_is_decided_in_this_method": false}, "notes_on_the_results": {"notes": ["The free electrons' plasma energy is 2.24 eV (2.3 across c and 2.1 along c). The plasmon is given for light polarised across c, where the crystal conducts best. That polarisation's ε₁ first rises through zero at 0.29 eV, but with an ε₂ of 67 that is too damped to count as a plasmon. The lowest zero that is sharp, or has little loss, is the plasmon at 18.93 eV.", "For light polarised across c, the ε₂ of the transitions between bands is already over 1 at 0.3 eV, the lowest energy that is looked at, so no onset is given. A clear window, in which it stays under 1 just above the plasmon, is looked for only where the plasmon lies under 5 eV.", "At 633 nm, depending on the polarisation, it reflects 48% across c and 55% along c, a contrast of 7 points.", "The absorption of a small sphere of it in water has no strong, clear peak between 0.5 and 5 eV, but rises to 48 μm² per μm³ by 5 eV. The sphere's plasmon needs ε₁ near −3.5 and a small ε₂.", "From 2.94 eV to 4.36 eV, ε₁ is negative for one polarisation and positive for another, and that is the widest of several such stretches. But to count as hyperbolic it has to be larger in size than ε₂ in both, and no such range is 0.05 eV wide. Within that stretch it comes nearest at 3.21 eV, where ε is 1.8 + 18i across c and −3.5 + 22i along c.", "The order of its spins splits polarisations that the structure makes alike, so its contrast between polarisations and any hyperbolic range may owe something to that order, and aren't given as values.", "The remaining notes are on the crystal's structure and ground state.", "The magnetic order is undecided, since the lowest states are too close to rank with confidence.", "In its magnetic order, a distortion strains the crystal by up to 1.9% and shifts atoms by up to 0.05 Å, which is averaged out in the structure that is given."]}, "run_times": {"this_property": ["r²SCAN single point with independent-particle optics (8 atoms, 882 k-points, 116 bands, k·p interpolation between the k-points, spin-polarised): 2.5 min on 16 vCPUs (Intel Xeon)."]}}